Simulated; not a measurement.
{"formula": "MgAt2O6", "space_group": "P2_1", "property": "electric field gradients and quadrupole couplings", "method": {"name": "r²SCAN", "program": "dft", "known_error": "In our tests on 74 crystals, 83 quadrupole couplings of various elements lay typically 10% from the measured ones, and within 25% four times in five, though small ones can be far off."}, "notes": ["The gradients are for atoms at rest. Vzz is the tensor's principal value of largest size. A coupling is the size of eQVzz/h, for the isotope's tabulated quadrupole moment Q (Stone, IAEA, INDC(NDS)-0833, 2021). A site's number counts its element's sites in the structure's order.", "Spin–orbit coupling is left out, which can move the gradients at and beside At. In our tests it moved some heavy elements' by next to nothing, and Bi's in Bi₂Se₃ by over half.", "We haven't compared a gradient at At1 and At2 with measurement, so the known error doesn't cover it.", "The remaining notes are on the crystal's structure and ground state.", "Nearly all the compounds of At from which the hull is built are copies of like elements' compounds, so a missing competing phase is likelier than usual.", "Spin–orbit coupling, left out unless a result names it, is strong in At. In our r²SCAN tests it raised four astatides' formation energies by 0.2 eV per At atom, lowered KAtF₄'s by as much, and narrowed the astatides' gaps by up to 0.9 eV.", "The gap in r²SCAN is typically 20 to 30% too narrow, by our tests.", "With spin–orbit coupling a gap in r²SCAN is usually too narrow, so it needn't be nearer the real one than the gap without."], "structure": {"cell": {"a": 5.483, "b": 4.942, "c": 9.386, "beta": 90.29}, "sites": [["Mg", "2a", 0.2353, 0, 0.2451], ["At", "2a", 0.2615, 0.5291, 0.5648], ["At", "2a", 0.2648, 0.0427, 0.8987], ["O", "2a", 0.0331, 0.2362, 0.3864], ["O", "2a", 0.0925, 0.2771, 0.7611], ["O", "2a", 0.1266, 0.2113, 0.068], ["O", "2a", 0.3652, 0.7802, 0.4132], ["O", "2a", 0.4389, 0.7672, 0.0954], ["O", "2a", 0.4572, 0.7291, 0.7069]], "relaxed_in": "r²SCAN", "starting_structure": "a guess, made by putting other elements into another crystal's structure, with its cell estimated from like compounds, by learned potentials and a fit to DFT's volumes"}, "values": {"sites": {"Mg": {"Vzz_1e21_V_per_m2": -0.85, "asymmetry": 0.78, "Vzz_axis": "at 18° to its shortest bond (to O)", "isotope": "25Mg", "quadrupole_coupling_size_MHz": 4.09, "highest_NQR_line_MHz": 1.12}, "At1": {"Vzz_1e21_V_per_m2": -67.5, "asymmetry": 0.23}, "At2": {"Vzz_1e21_V_per_m2": -70.7, "asymmetry": 0.25}, "O1": {"Vzz_1e21_V_per_m2": 11.5, "asymmetry": 0.39, "isotope": "17O", "quadrupole_coupling_size_MHz": 7.13, "highest_NQR_line_MHz": 2.08}, "O2": {"Vzz_1e21_V_per_m2": 12.1, "asymmetry": 0.53, "isotope": "17O", "quadrupole_coupling_size_MHz": 7.47, "highest_NQR_line_MHz": 2.14}, "O3": {"Vzz_1e21_V_per_m2": 13.3, "asymmetry": 0.33, "isotope": "17O", "quadrupole_coupling_size_MHz": 8.22, "highest_NQR_line_MHz": 2.42}, "O4": {"Vzz_1e21_V_per_m2": 11.1, "asymmetry": 0.44, "isotope": "17O", "quadrupole_coupling_size_MHz": 6.86, "highest_NQR_line_MHz": 1.99}, "O5": {"Vzz_1e21_V_per_m2": 13.9, "asymmetry": 0.34, "isotope": "17O", "quadrupole_coupling_size_MHz": 8.62, "highest_NQR_line_MHz": 2.53}, "O6": {"Vzz_1e21_V_per_m2": 12.8, "asymmetry": 0.23, "isotope": "17O", "quadrupole_coupling_size_MHz": 7.92, "highest_NQR_line_MHz": 2.35}}}, "ground_state": {"method": "r²SCAN", "program": "dft", "energy_above_hull_meV_per_atom": 0, "magnetic_order": "none"}, "run_times": {"this_property": ["r²SCAN single point with electric field gradients (18 atoms, 150 k-points): 8 s on 16 vCPUs (AMD EPYC)."]}}